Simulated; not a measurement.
{"formula": "Zn2Ti3O8", "space_group": "P4_332", "property": "shifts of the vibrations at Γ with pressure", "method": {"name": "harmonic modes at Γ, from force constants by perturbation theory in r²SCAN, in cells with 2% less and more volume, with the shape and atoms relaxed", "program": "The DFT code, with our own scripts for the modes and their slopes", "known_error": "In our tests on 14 insulators without moments, half of 62 measured slopes, all under 10 cm⁻¹ per GPa, were met within 0.4, and nine in ten within 1.1."}, "notes": ["A Grüneisen parameter is −d ln ν/d ln V, and a slope is that times the frequency over the bulk modulus, both at zero pressure and 0 K.", "In our tests, two codes' Grüneisen parameters differed by up to 0.15 for lines above 170 cm⁻¹, and mostly by up to 0.4 for those from 90 to 150, and none under 90 was compared. For a line near 90 cm⁻¹ that pressure softens fast, they were −5.9 and −4.4.", "Polar modes are taken at their transverse frequencies.", "The remaining notes are on the crystal's structure and ground state.", "In a wide-gap oxide of Ti, V, Nb, Ta, Mo or W, the gap in r²SCAN is typically 0 to 15% below the measured edge of absorption, by our tests."], "caution": "The crystal's structure or ground state is in some doubt; see the notes after the results.", "values": {"highest_mode_slope_cm-1_per_GPa": 4.8, "highest_mode_gruneisen_parameter": 0.9, "least_gruneisen_parameter_of_modes_from_50_cm-1": -0.6, "modes": [{"frequency_cm-1": 107, "symmetry": "A1", "allowed_in": "Raman", "gruneisen_parameter": -0.5, "slope_cm-1_per_GPa": -0.4, "kinetic_energy_and_motion": "Zn 58%, Ti 27%"}, {"frequency_cm-1": 114, "symmetry": "E", "allowed_in": "Raman", "gruneisen_parameter": -0.6, "slope_cm-1_per_GPa": -0.5, "kinetic_energy_and_motion": "Ti 50%, Zn 31%, O 19%"}, {"frequency_cm-1": 116, "symmetry": "T2", "allowed_in": "Raman", "gruneisen_parameter": 0.4, "slope_cm-1_per_GPa": 0.4, "kinetic_energy_and_motion": "Zn 54%, Ti 35%"}, {"frequency_cm-1": 116, "symmetry": "T1", "allowed_in": "infrared", "gruneisen_parameter": 0.2, "slope_cm-1_per_GPa": 0.1, "kinetic_energy_and_motion": "Ti 59%, Zn 25%, O 16%"}, {"frequency_cm-1": 132, "symmetry": "T2", "allowed_in": "Raman", "gruneisen_parameter": 1.5, "slope_cm-1_per_GPa": 1.4, "kinetic_energy_and_motion": "Ti 59%, Zn 24%, O 17%"}, {"frequency_cm-1": 133, "symmetry": "E", "allowed_in": "Raman", "gruneisen_parameter": 0.5, "slope_cm-1_per_GPa": 0.5, "kinetic_energy_and_motion": "Zn 68%, Ti 18%"}, {"frequency_cm-1": 138, "symmetry": "A2", "allowed_in": "neither Raman nor infrared", "gruneisen_parameter": 0.2, "slope_cm-1_per_GPa": 0.2, "kinetic_energy_and_motion": "Ti 57%, Zn 29%"}, {"frequency_cm-1": 151, "symmetry": "E", "allowed_in": "Raman", "gruneisen_parameter": 0.4, "slope_cm-1_per_GPa": 0.5, "kinetic_energy_and_motion": "Zn 52%, Ti 37%"}, {"frequency_cm-1": 152, "symmetry": "T1", "allowed_in": "infrared", "gruneisen_parameter": 0.6, "slope_cm-1_per_GPa": 0.6, "kinetic_energy_and_motion": "Zn 62%, Ti 32%"}, {"frequency_cm-1": 163, "symmetry": "T2", "allowed_in": "Raman", "gruneisen_parameter": 0.9, "slope_cm-1_per_GPa": 1.1, "kinetic_energy_and_motion": "Zn 76%, Ti 16%"}, {"frequency_cm-1": 167, "symmetry": "T1", "allowed_in": "infrared", "gruneisen_parameter": 1.3, "slope_cm-1_per_GPa": 1.6, "kinetic_energy_and_motion": "Zn 85%"}, {"frequency_cm-1": 177, "symmetry": "T2", "allowed_in": "Raman", "gruneisen_parameter": 0.64, "slope_cm-1_per_GPa": 0.8, "kinetic_energy_and_motion": "Zn 71%, Ti 18%"}, {"frequency_cm-1": 180, "symmetry": "T1", "allowed_in": "infrared", "gruneisen_parameter": 0.56, "slope_cm-1_per_GPa": 0.7, "kinetic_energy_and_motion": "Zn 40%, O 32%, Ti 28%"}, {"frequency_cm-1": 184, "symmetry": "A2", "allowed_in": "neither Raman nor infrared", "gruneisen_parameter": 1.35, "slope_cm-1_per_GPa": 1.8, "kinetic_energy_and_motion": "Zn 67%, Ti 24%"}, {"frequency_cm-1": 202, "symmetry": "T1", "allowed_in": "infrared", "gruneisen_parameter": 0.79, "slope_cm-1_per_GPa": 1.1, "kinetic_energy_and_motion": "O 50%, Ti 38%"}, {"frequency_cm-1": 206, "symmetry": "T2", "allowed_in": "Raman", "gruneisen_parameter": 0.77, "slope_cm-1_per_GPa": 1.1, "kinetic_energy_and_motion": "Ti 47%, O 38%"}, {"frequency_cm-1": 223, "symmetry": "E", "allowed_in": "Raman", "gruneisen_parameter": 0.49, "slope_cm-1_per_GPa": 0.8, "kinetic_energy_and_motion": "O 73%, Ti 25%"}, {"frequency_cm-1": 223, "symmetry": "T1", "allowed_in": "infrared", "gruneisen_parameter": 0.47, "slope_cm-1_per_GPa": 0.7, "kinetic_energy_and_motion": "O 75%, Ti 25%"}, {"frequency_cm-1": 228, "symmetry": "A1", "allowed_in": "Raman", "gruneisen_parameter": 1.18, "slope_cm-1_per_GPa": 1.9, "kinetic_energy_and_motion": "O 53%, Zn 25%, Ti 22%"}, {"frequency_cm-1": 246, "symmetry": "T2", "allowed_in": "Raman", "gruneisen_parameter": 0.25, "slope_cm-1_per_GPa": 0.5, "kinetic_energy_and_motion": "O 67%, Zn 22%"}, {"frequency_cm-1": 258, "symmetry": "E", "allowed_in": "Raman", "gruneisen_parameter": -0.31, "slope_cm-1_per_GPa": -0.6, "kinetic_energy_and_motion": "O 66%, Ti 33%"}, {"frequency_cm-1": 263, "symmetry": "T2", "allowed_in": "Raman", "gruneisen_parameter": 0.31, "slope_cm-1_per_GPa": 0.6, "kinetic_energy_and_motion": "O 79%, Ti 19%"}, {"frequency_cm-1": 279, "symmetry": "A2", "allowed_in": "neither Raman nor infrared", "gruneisen_parameter": 0.62, "slope_cm-1_per_GPa": 1.2, "kinetic_energy_and_motion": "O 79%, Ti 20%"}, {"frequency_cm-1": 293, "symmetry": "T1", "allowed_in": "infrared", "gruneisen_parameter": 0.44, "slope_cm-1_per_GPa": 0.9, "kinetic_energy_and_motion": "O 62%, Ti 34%"}, {"frequency_cm-1": 306, "symmetry": "T1", "allowed_in": "infrared", "gruneisen_parameter": 1.27, "slope_cm-1_per_GPa": 2.8, "kinetic_energy_and_motion": "O 53%, Ti 35%"}, {"frequency_cm-1": 306, "symmetry": "E", "allowed_in": "Raman", "gruneisen_parameter": 1.15, "slope_cm-1_per_GPa": 2.5, "kinetic_energy_and_motion": "Ti 45%, O 40%"}, {"frequency_cm-1": 307, "symmetry": "T2", "allowed_in": "Raman", "gruneisen_parameter": 1.17, "slope_cm-1_per_GPa": 2.6, "kinetic_energy_and_motion": "O 62%, Ti 24%"}, {"frequency_cm-1": 316, "symmetry": "E", "allowed_in": "Raman", "gruneisen_parameter": 1.74, "slope_cm-1_per_GPa": 3.9, "kinetic_energy_and_motion": "O 54%, Ti 29%, Zn 18%"}, {"frequency_cm-1": 332, "symmetry": "T1", "allowed_in": "infrared", "gruneisen_parameter": 1.17, "slope_cm-1_per_GPa": 2.8, "kinetic_energy_and_motion": "O 77%, Ti 22%; stretches Ti–O"}, {"frequency_cm-1": 364, "symmetry": "E", "allowed_in": "Raman", "gruneisen_parameter": 1.96, "slope_cm-1_per_GPa": 5.1, "kinetic_energy_and_motion": "O 79%; stretches Ti–O"}, {"frequency_cm-1": 365, "symmetry": "T2", "allowed_in": "Raman", "gruneisen_parameter": 0.97, "slope_cm-1_per_GPa": 2.5, "kinetic_energy_and_motion": "O 49%, Ti 41%"}, {"frequency_cm-1": 368, "symmetry": "T1", "allowed_in": "infrared", "gruneisen_parameter": 1.1, "slope_cm-1_per_GPa": 2.9, "kinetic_energy_and_motion": "O 53%, Ti 40%"}, {"frequency_cm-1": 375, "symmetry": "A1", "allowed_in": "Raman", "gruneisen_parameter": 1.83, "slope_cm-1_per_GPa": 4.9, "kinetic_energy_and_motion": "O 67%, Ti 16%, Zn 16%"}, {"frequency_cm-1": 384, "symmetry": "T1", "allowed_in": "infrared", "gruneisen_parameter": 1.72, "slope_cm-1_per_GPa": 4.7, "kinetic_energy_and_motion": "O 65%, Ti 28%"}, {"frequency_cm-1": 398, "symmetry": "T2", "allowed_in": "Raman", "gruneisen_parameter": 1.29, "slope_cm-1_per_GPa": 3.7, "kinetic_energy_and_motion": "O 80%, Ti 19%; stretches Ti–O"}, {"frequency_cm-1": 402, "symmetry": "E", "allowed_in": "Raman", "gruneisen_parameter": 0.84, "slope_cm-1_per_GPa": 2.4, "kinetic_energy_and_motion": "O 77%, Ti 22%; stretches Ti–O"}, {"frequency_cm-1": 408, "symmetry": "A2", "allowed_in": "neither Raman nor infrared", "gruneisen_parameter": 1.48, "slope_cm-1_per_GPa": 4.3, "kinetic_energy_and_motion": "O 84%, Ti 15%; stretches Ti–O"}, {"frequency_cm-1": 408, "symmetry": "T2", "allowed_in": "Raman", "gruneisen_parameter": 1.12, "slope_cm-1_per_GPa": 3.3, "kinetic_energy_and_motion": "O 77%, Ti 21%; stretches Ti–O"}, {"frequency_cm-1": 424, "symmetry": "T1", "allowed_in": "infrared", "gruneisen_parameter": 0.82, "slope_cm-1_per_GPa": 2.5, "kinetic_energy_and_motion": "O 70%, Ti 28%; stretches Ti–O"}, {"frequency_cm-1": 436, "symmetry": "T2", "allowed_in": "Raman", "gruneisen_parameter": 1.07, "slope_cm-1_per_GPa": 3.3, "kinetic_energy_and_motion": "O 91%; stretches Ti–O"}, {"frequency_cm-1": 438, "symmetry": "T1", "allowed_in": "infrared", "gruneisen_parameter": 1.28, "slope_cm-1_per_GPa": 4.0, "kinetic_energy_and_motion": "O 96%; stretches Ti–O"}, {"frequency_cm-1": 459, "symmetry": "A2", "allowed_in": "neither Raman nor infrared", "gruneisen_parameter": 1.23, "slope_cm-1_per_GPa": 4.0, "kinetic_energy_and_motion": "O 52%, Ti 46%"}, {"frequency_cm-1": 461, "symmetry": "T2", "allowed_in": "Raman", "gruneisen_parameter": 0.87, "slope_cm-1_per_GPa": 2.9, "kinetic_energy_and_motion": "O 68%, Ti 31%"}, {"frequency_cm-1": 462, "symmetry": "T1", "allowed_in": "infrared", "gruneisen_parameter": 0.95, "slope_cm-1_per_GPa": 3.1, "kinetic_energy_and_motion": "O 86%; stretches Ti–O"}, {"frequency_cm-1": 464, "symmetry": "A1", "allowed_in": "Raman", "gruneisen_parameter": 1.38, "slope_cm-1_per_GPa": 4.6, "kinetic_energy_and_motion": "O 93%; stretches Ti–O"}, {"frequency_cm-1": 474, "symmetry": "E", "allowed_in": "Raman", "gruneisen_parameter": 0.75, "slope_cm-1_per_GPa": 2.5, "kinetic_energy_and_motion": "O 97%; stretches Ti–O"}, {"frequency_cm-1": 525, "symmetry": "T1", "allowed_in": "infrared", "gruneisen_parameter": 1.2, "slope_cm-1_per_GPa": 4.5, "kinetic_energy_and_motion": "O 79%, Ti 20%; stretches Ti–O"}, {"frequency_cm-1": 533, "symmetry": "T2", "allowed_in": "Raman", "gruneisen_parameter": 1.41, "slope_cm-1_per_GPa": 5.4, "kinetic_energy_and_motion": "O 96%; stretches Ti–O and Zn–O"}, {"frequency_cm-1": 540, "symmetry": "A1", "allowed_in": "Raman", "gruneisen_parameter": 1.32, "slope_cm-1_per_GPa": 5.1, "kinetic_energy_and_motion": "O 75%, Ti 25%; stretches Ti–O"}, {"frequency_cm-1": 554, "symmetry": "T1", "allowed_in": "infrared", "gruneisen_parameter": 1.39, "slope_cm-1_per_GPa": 5.5, "kinetic_energy_and_motion": "O 88%; stretches Ti–O and Zn–O"}, {"frequency_cm-1": 557, "symmetry": "A2", "allowed_in": "neither Raman nor infrared", "gruneisen_parameter": 1.36, "slope_cm-1_per_GPa": 5.4, "kinetic_energy_and_motion": "O 76%, Ti 23%; stretches Zn–O and Ti–O"}, {"frequency_cm-1": 569, "symmetry": "E", "allowed_in": "Raman", "gruneisen_parameter": 1.37, "slope_cm-1_per_GPa": 5.6, "kinetic_energy_and_motion": "O 92%; stretches Ti–O and Zn–O"}, {"frequency_cm-1": 581, "symmetry": "T2", "allowed_in": "Raman", "gruneisen_parameter": 1.35, "slope_cm-1_per_GPa": 5.6, "kinetic_energy_and_motion": "O 81%, Ti 18%; stretches Ti–O and Zn–O"}, {"frequency_cm-1": 627, "symmetry": "T2", "allowed_in": "Raman", "gruneisen_parameter": 1.25, "slope_cm-1_per_GPa": 5.6, "kinetic_energy_and_motion": "O 96%; stretches Ti–O and Zn–O"}, {"frequency_cm-1": 633, "symmetry": "T1", "allowed_in": "infrared", "gruneisen_parameter": 1.13, "slope_cm-1_per_GPa": 5.1, "kinetic_energy_and_motion": "O 86%; stretches Ti–O and Zn–O"}, {"frequency_cm-1": 640, "symmetry": "E", "allowed_in": "Raman", "gruneisen_parameter": 0.92, "slope_cm-1_per_GPa": 4.2, "kinetic_energy_and_motion": "O 83%, Ti 17%; stretches Ti–O and Zn–O"}, {"frequency_cm-1": 645, "symmetry": "T2", "allowed_in": "Raman", "gruneisen_parameter": 1.14, "slope_cm-1_per_GPa": 5.2, "kinetic_energy_and_motion": "O 88%; stretches Ti–O"}, {"frequency_cm-1": 698, "symmetry": "E", "allowed_in": "Raman", "gruneisen_parameter": 0.65, "slope_cm-1_per_GPa": 3.3, "kinetic_energy_and_motion": "O 94%; stretches Ti–O"}, {"frequency_cm-1": 704, "symmetry": "A2", "allowed_in": "neither Raman nor infrared", "gruneisen_parameter": 1.06, "slope_cm-1_per_GPa": 5.3, "kinetic_energy_and_motion": "O 85%; stretches Ti–O and Zn–O"}, {"frequency_cm-1": 717, "symmetry": "T1", "allowed_in": "infrared", "gruneisen_parameter": 0.9, "slope_cm-1_per_GPa": 4.6, "kinetic_energy_and_motion": "O 84%, Ti 16%; stretches Ti–O and Zn–O"}, {"frequency_cm-1": 722, "symmetry": "T2", "allowed_in": "Raman", "gruneisen_parameter": 0.64, "slope_cm-1_per_GPa": 3.3, "kinetic_energy_and_motion": "O 93%; stretches Ti–O"}, {"frequency_cm-1": 736, "symmetry": "T2", "allowed_in": "Raman", "gruneisen_parameter": 0.62, "slope_cm-1_per_GPa": 3.2, "kinetic_energy_and_motion": "O 87%; stretches Ti–O"}, {"frequency_cm-1": 737, "symmetry": "T1", "allowed_in": "infrared", "gruneisen_parameter": 0.73, "slope_cm-1_per_GPa": 3.9, "kinetic_energy_and_motion": "O 86%; stretches Ti–O and Zn–O"}, {"frequency_cm-1": 738, "symmetry": "A1", "allowed_in": "Raman", "gruneisen_parameter": 0.9, "slope_cm-1_per_GPa": 4.8, "kinetic_energy_and_motion": "O 98%; stretches Zn–O and Ti–O"}], "bulk_modulus_GPa": 140}, "structure": {"cell": {"a": 8.375}, "sites": [["Zn", "8c", 0.2565, 0.2565, 0.2565], ["Ti", "12d", 0.125, 0.3628, 0.8872], ["O", "8c", 0.3916, 0.3916, 0.3916], ["O", "24e", 0.1071, 0.1397, 0.3911]], "relaxed_in": "r²SCAN", "starting_structure": "a calculated one from the Open Quantum Materials Database"}, "ground_state": {"method": "r²SCAN", "program": "dft", "energy_above_hull_meV_per_atom": 0, "magnetic_order": "none"}, "notes_on_the_results": {"notes": ["A separate calculation of its harmonic spectrum, by frozen waves, found no imaginary mode at its own wavevectors.", "The remaining notes are on the crystal's structure and ground state.", "Learned potentials relaxed some other structures of this formula and put them higher, and DFT didn't calculate them, so one may still be lower."]}, "run_times": {"this_property": ["r²SCAN relaxation in a fixed cell, 3 runs (52 atoms, 5×5×5 k-mesh): from 31 s (2 steps) to 57 s (5 steps) on 16 vCPUs (AMD EPYC), summing to 2.2 min.", "r²SCAN DFPT Γ-point phonons with their ground state, 3 runs (52 atoms, 3×3×3 k-mesh): 2.1 to 2.2 min each on 16 vCPUs (AMD EPYC), summing to 6.3 min.", "Together these used 2.3 vCPU-hours."]}}